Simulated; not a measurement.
{"material": "amorphous SiO₂/largely crystalline HfO₂ with an oxide layer of Sn", "family": "dipole layers between amorphous silica and largely crystalline hafnia", "design": {"dopant": "Sn", "codopant": null, "share": 50}, "added_cations_1e14_per_cm2": {"Sn": 7.26}, "method": "Learned potentials made this structure. NEP89 quenched the two films, and PET-MAD relaxed them, and then, with every mass set to 25 u, melted the middle of the stack at 5000 K, held it at 3200 K for 4.5 ps, cooled it to 1400 K in 9 ps and then to 100 K, and relaxed it. r²SCAN at 500 eV (PAW, Γ point, dipole correction) then relaxed it for up to 12 steps, towards 0.12 eV/Å. Atoms tagged 0 stayed where the potentials put them, and those tagged 2 moved as one body. The undoped stacks' and crystalline oxides' values were calculated beforehand in the DFT code, with the same PAW files. A threshold shift is the vacuum step of a blank, which is the same stack with a layer of HfO₂, less this stack's.", "check_against_measurements": "This method missed its check: for six elements, differences between mean shifts were 0.32 V off, where 0.25 was allowed and predicting no change gives 0.44. That supports a large change's direction, and not its size. The other quantities are unchecked. No measured shift was compared for Sn.", "limits": "There is no silicon channel, gate metal or fixed charge, and the layer was put at the interface by hand. The potentials have no explicit long-range electrostatics. PET-MAD's energies favour large dipoles more than r²SCAN's do, so it probably exaggerates differences between layers. The slab's free faces can set its gap. The melt's height is fixed by an assumed volume for each oxide, which the added thickness mostly repeats.", "note": "This is one small glass. Its step scatters from glass to glass by 0.6 to 1.2 V, depending on the layer, so only the mean of many is a prediction. A state's shares are as the DFT code divides it among the atoms, and another division would give other shares.", "zero_of_the_shifts": "The blank only adds HfO₂ to HfO₂, which should shift nothing, yet its vacuum step lies 0.26 ± 0.05 V from that of the stack with no layer, for an unknown cause. So the zero of these shifts is unsure by about that much, and those from the blank were mostly more negative than the measured ones. This layer's mean shift is negative from the blank and positive from the stack with no layer, so the calculation doesn't show which way it moves a threshold.", "threshold_shift_of_all_cells_V": {"mean": -0.005, "standard_error": 0.066, "cells": 121, "mean_from_the_stack_with_no_layer": 0.246}, "r2SCAN": {"vacuum_step_hafnia_less_silica_eV": -1.071, "slab_gap_eV": 2.839, "highest_filled_state_shares": {"Si": 0.0, "O": 0.95, "Hf": 0.05, "Sn": 0.01}, "lowest_empty_state_shares": {"Si": 0.02, "O": 0.58, "Hf": 0.04, "Sn": 0.36}, "threshold_shift_V": -0.469, "largest_force_left_eV_per_angstrom": 0.102, "dopants": {"Sn": {"effective_coordination_number": 5.02, "oxygen_bond_angstrom": 2.036, "share_of_its_oxygens_on_Si": 0.2, "share_of_its_oxygens_on_Hf": 0.7}}, "Si_O_Si_bridges": 44, "oxygens_on_one_Si": 8, "O_O_bonds": 0}, "structure_from_the_learned_potentials": {"cell_angstrom": [10.5, 10.5, 30.0], "elements": "Si O Si O O O O Si Si Si O Si Si O O O O O Si O O O Si Si O O Si O O Si Si O Si O O O O O Si O O Si O O O O O Si Si O O O O Si Si O O O O O O Si Si O O O O Si O Si O O O Hf Hf O Hf Hf O Hf Hf O O O O O O O O O Hf Hf Hf O O O O O O O Hf Hf Hf Hf O O O O Hf O O O Hf O O Hf O O O O O Hf O O O O O Hf O O O O Hf O Hf Hf Hf Hf O O O O O Hf O O O O O Sn O O O O O Sn Sn O O O O Sn O Sn Sn O Sn Sn", "tags": "111110010000110110011101010101100001001110000101001011000001110010111011222111211211211111222111121211121212111112122212112122121112111112111221111111111111111111111111", "positions_angstrom": [[6.333, 6.852, 9.846], [2.768, 0.149, 15.316], [1.767, 4.486, 10.853], [2.379, 3.041, 15.396], [7.18, 0.401, 9.957], [4.228, 0.771, 6.237], [3.615, 0.023, 8.592], [10.126, 6.219, 10.326], [8.544, 1.323, 6.353], [1.654, 8.799, 6.858], [7.317, 7.693, 6.335], [6.32, 3.353, 6.389], [7.767, 4.585, 11.242], [7.294, 3.372, 10.256], [10.498, 6.438, 8.779], [6.818, 5.928, 11.078], [9.207, 4.937, 10.584], [3.289, 8.769, 6.688], [4.272, 9.977, 7.207], [7.795, 9.375, 12.036], [0.851, 1.01, 12.421], [2.868, 8.101, 14.852], [1.027, 1.058, 6.069], [5.957, 3.099, 9.41], [3.034, 5.487, 8.254], [5.024, 2.131, 10.293], [7.544, 6.204, 6.977], [9.381, 7.488, 11.017], [8.376, 9.32, 8.218], [5.039, 1.532, 11.799], [9.555, 1.589, 14.349], [3.107, 3.1, 7.363], [0.102, 6.146, 7.199], [7.594, 2.522, 5.805], [7.888, 10.376, 5.937], [8.976, 1.152, 12.88], [9.104, 5.886, 6.67], [1.35, 9.315, 8.399], [2.318, 0.574, 11.93], [9.686, 0.202, 10.329], [1.038, 5.934, 11.029], [2.081, 4.222, 7.899], [1.308, 1.248, 7.674], [0.946, 4.78, 6.891], [2.177, 1.953, 5.29], [1.305, 3.514, 12.037], [8.712, 1.345, 7.998], [6.634, 9.753, 10.964], [7.343, 9.203, 6.938], [6.665, 4.953, 6.397], [5.945, 2.183, 12.903], [1.139, 9.95, 5.81], [6.519, 8.42, 10.111], [4.028, 5.453, 9.514], [8.544, 0.18, 9.122], [5.803, 9.532, 7.329], [6.145, 2.661, 7.868], [0.892, 7.412, 6.549], [7.179, 6.339, 8.556], [7.819, 4.194, 12.774], [1.451, 3.804, 9.371], [9.976, 0.315, 11.931], [2.012, 0.276, 8.786], [4.918, 3.121, 5.552], [3.345, 4.852, 10.84], [10.025, 1.533, 5.708], [1.98, 0.507, 10.356], [8.933, 8.259, 12.351], [5.256, 4.512, 9.166], [3.613, 2.255, 6.063], [4.713, 6.886, 9.692], [10.222, 9.297, 12.661], [1.928, 9.727, 22.861], [8.934, 8.055, 23.991], [0.195, 5.619, 22.383], [0.041, 6.429, 20.482], [8.96, 2.73, 21.861], [2.058, 1.386, 16.775], [8.943, 4.629, 22.888], [7.135, 8.067, 15.007], [5.571, 8.004, 20.363], [7.184, 6.81, 24.119], [7.208, 6.843, 16.439], [7.331, 1.257, 21.636], [5.432, 1.663, 23.565], [9.118, 4.7, 18.121], [9.09, 7.586, 18.377], [5.158, 9.386, 16.346], [8.94, 2.304, 19.78], [8.091, 9.55, 16.153], [3.675, 0.328, 23.398], [7.176, 0.327, 23.409], [5.431, 8.064, 23.984], [2.365, 7.718, 18.054], [3.71, 3.588, 21.398], [0.194, 3.793, 21.212], [6.74, 1.01, 17.876], [3.686, 9.25, 24.701], [5.251, 4.875, 14.136], [8.934, 1.659, 23.581], [7.362, 5.979, 18.21], [0.056, 3.488, 19.139], [2.106, 0.04, 19.803], [3.694, 5.622, 22.381], [3.705, 6.305, 20.486], [1.933, 1.663, 23.563], [7.133, 9.26, 20.425], [1.923, 7.156, 22.184], [2.328, 4.567, 17.0], [3.243, 0.923, 21.424], [0.764, 5.139, 15.698], [5.663, 2.011, 19.855], [1.943, 2.644, 21.768], [5.445, 4.636, 22.878], [3.482, 1.602, 12.289], [0.173, 0.325, 23.408], [5.425, 7.156, 22.179], [3.684, 6.808, 24.122], [1.524, 5.018, 18.812], [0.18, 9.245, 24.709], [1.546, 2.05, 19.681], [7.575, 0.714, 19.668], [7.174, 9.248, 24.71], [0.104, 8.38, 15.744], [1.944, 4.633, 22.88], [0.185, 6.804, 24.128], [7.223, 3.787, 21.38], [7.199, 5.62, 22.381], [7.789, 4.425, 15.657], [5.319, 10.39, 11.646], [0.461, 2.878, 17.23], [5.433, 9.728, 22.849], [6.599, 3.566, 14.261], [0.818, 8.902, 20.139], [5.342, 2.702, 17.959], [9.258, 8.163, 20.264], [5.515, 2.783, 21.745], [1.93, 8.059, 23.99], [3.295, 0.248, 18.111], [5.668, 2.293, 15.916], [0.163, 1.25, 21.665], [8.937, 7.152, 22.183], [8.928, 9.723, 22.864], [1.928, 7.021, 19.869], [7.241, 6.492, 20.294], [6.122, 4.445, 18.208], [10.154, 3.126, 14.379], [2.442, 5.626, 13.462], [5.313, 7.702, 14.077], [4.279, 9.501, 14.425], [5.571, 7.511, 18.456], [3.692, 5.767, 16.414], [9.1, 10.035, 19.095], [8.228, 1.788, 15.247], [8.483, 7.478, 13.66], [4.012, 8.751, 17.837], [3.937, 6.272, 14.521], [3.349, 2.888, 17.68], [0.849, 0.037, 17.735], [3.812, 9.047, 19.947], [2.628, 9.725, 12.85], [1.256, 9.387, 14.526], [0.173, 0.617, 15.035], [9.594, 4.161, 16.183], [9.795, 9.277, 17.318], [6.211, 10.107, 14.26], [1.461, 4.017, 13.938], [6.748, 0.586, 15.934]]}, "structure_after_r2SCAN": {"cell_angstrom": [10.5, 10.5, 30.0], "elements": "Si O Si O O O O Si Si Si O Si Si O O O O O Si O O O Si Si O O Si O O Si Si O Si O O O O O Si O O Si O O O O O Si Si O O O O Si Si O O O O O O Si Si O O O O Si O Si O O O Hf Hf O Hf Hf O Hf Hf O O O O O O O O O Hf Hf Hf O O O O O O O Hf Hf Hf Hf O O O O Hf O O O Hf O O Hf O O O O O Hf O O O O O Hf O O O O Hf O Hf Hf Hf Hf O O O O O Hf O O O O O Sn O O O O O Sn Sn O O O O Sn O Sn Sn O Sn Sn", "tags": "111110010000110110011101010101100001001110000101001011000001110010111011222111211211211111222111121211121212111112122212112122121112111112111221111111111111111111111111", "positions_angstrom": [[6.296, 6.887, 9.808], [2.35, 0.264, 15.198], [1.722, 4.498, 10.836], [1.99, 3.159, 15.321], [7.172, 0.435, 9.934], [4.228, 0.771, 6.237], [3.615, 0.023, 8.592], [10.085, 6.25, 10.323], [8.544, 1.323, 6.353], [1.654, 8.799, 6.858], [7.317, 7.693, 6.335], [6.32, 3.353, 6.389], [7.687, 4.636, 11.244], [7.244, 3.412, 10.258], [10.498, 6.438, 8.779], [6.774, 5.999, 11.065], [9.153, 4.985, 10.634], [3.289, 8.769, 6.688], [4.272, 9.977, 7.207], [7.653, 9.373, 12.029], [0.764, 1.004, 12.433], [2.506, 8.182, 14.876], [1.027, 1.058, 6.069], [5.921, 3.121, 9.398], [3.034, 5.487, 8.254], [4.939, 2.165, 10.236], [7.544, 6.204, 6.977], [9.354, 7.536, 11.016], [8.376, 9.32, 8.218], [4.938, 1.537, 11.73], [9.21, 1.712, 14.27], [3.107, 3.1, 7.363], [0.102, 6.146, 7.199], [7.594, 2.522, 5.805], [7.888, 10.376, 5.937], [8.825, 1.219, 12.759], [9.104, 5.886, 6.67], [1.35, 9.315, 8.399], [2.231, 0.587, 11.909], [9.665, 0.159, 10.331], [0.998, 5.948, 11.006], [2.081, 4.222, 7.899], [1.308, 1.248, 7.674], [0.946, 4.78, 6.891], [2.177, 1.953, 5.29], [1.21, 3.519, 11.999], [8.712, 1.345, 7.998], [6.557, 9.784, 10.895], [7.343, 9.203, 6.938], [6.665, 4.953, 6.397], [5.851, 2.21, 12.812], [1.139, 9.95, 5.81], [6.489, 8.461, 10.022], [4.003, 5.467, 9.528], [8.544, 0.18, 9.122], [5.803, 9.532, 7.329], [6.145, 2.661, 7.868], [0.892, 7.412, 6.549], [7.179, 6.339, 8.556], [7.637, 4.267, 12.779], [1.436, 3.806, 9.358], [9.884, 0.348, 11.93], [2.012, 0.276, 8.786], [4.918, 3.121, 5.552], [3.305, 4.864, 10.848], [10.025, 1.533, 5.708], [1.921, 0.575, 10.334], [8.801, 8.263, 12.338], [5.238, 4.542, 9.162], [3.613, 2.255, 6.063], [4.676, 6.909, 9.683], [10.064, 9.333, 12.715], [1.394, 9.866, 22.723], [8.4, 8.195, 23.854], [-0.339, 5.758, 22.245], [-0.489, 6.568, 20.345], [8.427, 2.875, 21.736], [1.596, 1.523, 16.649], [8.409, 4.768, 22.751], [6.827, 8.192, 14.819], [5.074, 8.134, 20.226], [6.65, 6.95, 23.981], [6.749, 7.005, 16.265], [6.798, 1.41, 21.506], [4.898, 1.802, 23.428], [8.671, 4.869, 17.996], [8.569, 7.731, 18.262], [4.707, 9.606, 16.267], [8.423, 2.458, 19.647], [7.703, 9.686, 16.006], [3.141, 0.467, 23.26], [6.642, 0.466, 23.272], [4.897, 8.203, 23.847], [1.897, 7.845, 17.92], [3.181, 3.728, 21.266], [-0.335, 3.938, 21.08], [6.309, 1.166, 17.73], [3.152, 9.389, 24.564], [4.895, 4.948, 13.968], [8.4, 1.798, 23.444], [6.877, 6.154, 18.056], [-0.452, 3.63, 19.03], [1.613, 0.176, 19.652], [3.161, 5.761, 22.244], [3.186, 6.445, 20.346], [1.399, 1.802, 23.426], [6.612, 9.41, 20.305], [1.389, 7.296, 22.047], [1.921, 4.706, 16.933], [2.718, 1.061, 21.291], [0.382, 5.282, 15.594], [5.176, 2.155, 19.702], [1.418, 2.78, 21.636], [4.911, 4.775, 22.74], [3.402, 1.603, 12.276], [-0.36, 0.464, 23.271], [4.891, 7.295, 22.041], [3.15, 6.948, 23.984], [1.053, 5.16, 18.708], [-0.354, 9.384, 24.572], [1.036, 2.184, 19.554], [7.068, 0.864, 19.547], [6.64, 9.388, 24.572], [-0.297, 8.484, 15.734], [1.41, 4.772, 22.742], [-0.349, 6.944, 23.99], [6.686, 3.932, 21.248], [6.665, 5.759, 22.243], [7.401, 4.556, 15.582], [5.22, 10.411, 11.519], [0.003, 3.013, 17.12], [4.899, 9.868, 22.712], [6.276, 3.664, 14.166], [0.319, 9.033, 19.987], [4.907, 2.844, 17.806], [8.747, 8.301, 20.155], [4.986, 2.92, 21.609], [1.396, 8.198, 23.852], [2.822, 0.397, 17.975], [5.273, 2.429, 15.758], [-0.38, 1.409, 21.542], [8.403, 7.292, 22.046], [8.394, 9.862, 22.726], [1.412, 7.138, 19.721], [6.725, 6.634, 20.15], [5.69, 4.58, 18.047], [9.796, 3.25, 14.285], [2.086, 5.756, 13.422], [4.954, 7.793, 13.994], [3.907, 9.574, 14.342], [5.089, 7.65, 18.302], [3.347, 5.831, 16.339], [8.601, 10.178, 18.997], [7.827, 1.891, 15.076], [8.287, 7.479, 13.62], [3.533, 8.897, 17.702], [3.615, 6.346, 14.459], [2.911, 3.024, 17.586], [0.38, 0.18, 17.65], [3.34, 9.202, 19.806], [2.52, 9.709, 12.761], [0.898, 9.455, 14.546], [-0.196, 0.752, 15.008], [9.211, 4.326, 16.081], [9.337, 9.413, 17.254], [5.837, 10.176, 14.153], [1.108, 4.138, 13.867], [6.334, 0.707, 15.8]]}, "run_times": ["melt and quench of 2 cells with the learned potential PET-MAD, 64 runs (168 atoms): 2,210 to 6,397 s each on 4 vCPUs (AMD EPYC, Intel Xeon).", "r²SCAN relaxation, 126 runs (168 atoms): 108 to 1,826 s each on 16 vCPUs (AMD EPYC, Intel Xeon).", "HSE06 single point, 4 runs (168 atoms): 455 to 894 s each on 16 vCPUs (AMD EPYC, Intel Xeon)."]}